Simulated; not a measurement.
{"series": "Core levels after adsorption of the compounds MCl4 on bare NiSi(010), in the setting Pnma, whose b is the shortest axis", "what_changes": "the central atom M", "about": "These values are gathered from the members' own records, and the series may have further members that aren't given here. A pair of members is compared in the methods that have both. The methods disagree on it if two put it in opposite orders, each by more than any stated margin, and it's otherwise too close to tell if one is within that margin. Signs are counted likewise. A percentage is null where the mean size is within the margin. Agreement between methods doesn't show that they're right.", "quantities": [{"quantity": "shift of the named atom's line from the free molecule's, in eV", "methods_and_checks": ["Plane-wave PAW DFT in VASP 6.6.1, as the difference of total energies with and without a core hole, corrected on a surface for the hole's periodic images. Each functional takes the same structure, which r²SCAN+rVV10 in our DFT code relaxed, mostly from a learned potential's proposal. Each element's binding energies are tied to one measured line, so the functionals' agreement on their size shows little, and it's their changes between members that test them. The runs have a frozen core, and on our test molecules r²SCAN's 2p shifts of Al, Si, P and S were on average 6 to 7% larger than all-electron PySCF's, by up to 0.6 eV, and some metals' were off by as large a share or more. A small shift whose initial- and final-state parts nearly cancel can be off by a larger one. A member with unlike atoms of an element gives the sort that its note names. Unless the quantity names an element, that atom can be of another element from one member to the next, as the one that binds comes first. Outside metals each face has its own zero, its vacuum level, so a change of binding energy between faces includes that of their potentials, and spectra wouldn't show it as it stands. Members can differ in their site and coverage, and their own records have the known errors."], "members": [{"member": "SiCl4", "note": "2p3/2 of Si in SiCl4, bonded to 4 Cl, and to Si of the surface; counted from free SiCl4's Si bonded to 4 Cl; its sort is unchecked against measurements", "r²SCAN": -3.52, "RPBE": -3.54, "PBEsol": -3.4}, {"member": "TiCl4", "note": "2p3/2 of Ti in TiCl4, bonded to 4 Cl, and to Si of the surface; counted from free TiCl4's Ti bonded to 4 Cl; its own record has a doubt; its sort is unchecked against measurements. The runs are spin-polarised, and for such a Ti cases with and without spin compare poorly.", "r²SCAN": -6.45, "RPBE": -5.89, "PBEsol": -5.55}, {"member": "GeCl4", "note": "3d5/2 of Ge in GeCl4, bonded to 4 Cl, and to Si of the surface; counted from free GeCl4's Ge bonded to 4 Cl; its own record has a doubt; its sort is unchecked against measurements", "r²SCAN": -4.26, "RPBE": -4.24, "PBEsol": -4.14}, {"member": "ZrCl4", "note": "3d5/2 of Zr in ZrCl4, bonded to 4 Cl, and to 2 Si and 3 Ni of the surface; counted from free ZrCl4's Zr bonded to 4 Cl; its sort is unchecked against measurements", "r²SCAN": -3.87, "RPBE": -3.87, "PBEsol": -3.69}, {"member": "SnCl4", "note": "3d5/2 of Sn in SnCl4, bonded to 4 Cl, and to Si of the surface; counted from free SnCl4's Sn bonded to 4 Cl; its own record has a doubt; its sort is unchecked against measurements", "r²SCAN": -3.75, "RPBE": -3.81, "PBEsol": -3.71}, {"member": "HfCl4", "note": "4f7/2 of Hf in HfCl4, bonded to 4 Cl, and to 2 Ni and Si of the surface; counted from free HfCl4's Hf bonded to 4 Cl; its sort is unchecked against measurements", "r²SCAN": -3.25, "RPBE": -3.26, "PBEsol": -3.13}], "agreement": {"margin": 0.1, "all methods": {"on_each_member's_sign": {"agree": 6, "disagree": 0}, "on_each_pair's_order": {"agree": 14, "disagree": 0, "too_close_to_tell": 1}}, "RPBE against r²SCAN": {"on_each_member's_sign": {"agree": 6, "disagree": 0}, "on_each_pair's_order": {"agree": 14, "disagree": 0, "too_close_to_tell": 1}, "mean_difference": 0.0817, "mean_absolute_difference_as_percent_of_the_mean_size": 2.7, "mean_absolute_difference_in_changes_between_members_as_percent_of_their_mean_size": 17.6}, "PBEsol against r²SCAN": {"on_each_member's_sign": {"agree": 6, "disagree": 0}, "on_each_pair's_order": {"agree": 14, "disagree": 0, "too_close_to_tell": 1}, "mean_difference": 0.247, "mean_absolute_difference_as_percent_of_the_mean_size": 5.9, "mean_absolute_difference_in_changes_between_members_as_percent_of_their_mean_size": 24.4}}}, {"quantity": "Cl 2p3/2 binding energy from the Fermi level, in eV", "methods_and_checks": ["Plane-wave PAW DFT in VASP 6.6.1, as the difference of total energies with and without a core hole, corrected on a surface for the hole's periodic images. Each functional takes the same structure, which r²SCAN+rVV10 in our DFT code relaxed, mostly from a learned potential's proposal. Each element's binding energies are tied to one measured line, so the functionals' agreement on their size shows little, and it's their changes between members that test them. The runs have a frozen core, and on our test molecules r²SCAN's 2p shifts of Al, Si, P and S were on average 6 to 7% larger than all-electron PySCF's, by up to 0.6 eV, and some metals' were off by as large a share or more. A small shift whose initial- and final-state parts nearly cancel can be off by a larger one. A member with unlike atoms of an element gives the sort that its note names. Unless the quantity names an element, that atom can be of another element from one member to the next, as the one that binds comes first. Outside metals each face has its own zero, its vacuum level, so a change of binding energy between faces includes that of their potentials, and spectra wouldn't show it as it stands. Members can differ in their site and coverage, and their own records have the known errors."], "members": [{"member": "SiCl4", "note": "2p3/2 of Cl in SiCl4, bonded to Si, and to Ni of the surface; its sort is unchecked against measurements", "r²SCAN": 198.44, "RPBE": 198.46, "PBEsol": 198.5}, {"member": "TiCl4", "note": "2p3/2 of Cl in TiCl4, bonded to Ti, and to Si of the surface; its sort is unchecked against measurements", "r²SCAN": 199.17, "RPBE": 199.22, "PBEsol": 199.29}, {"member": "GeCl4", "note": "2p3/2 of Cl in GeCl4, bonded to Ge, and to Si of the surface; its own record has a doubt; its sort is unchecked against measurements", "r²SCAN": 199.13, "RPBE": 199.09, "PBEsol": 199.11}, {"member": "ZrCl4", "note": "2p3/2 of Cl in ZrCl4, bonded to Zr, and to 2 Ni of the surface; its sort is unchecked against measurements", "r²SCAN": 199.2, "RPBE": 199.23, "PBEsol": 199.28}, {"member": "SnCl4", "note": "2p3/2 of Cl in SnCl4, bonded to Sn, and to Si of the surface; its own record has a doubt; its sort is unchecked against measurements", "r²SCAN": 199.04, "RPBE": 199.0, "PBEsol": 199.02}, {"member": "HfCl4", "note": "2p3/2 of Cl in HfCl4, bonded to Hf, and to Si of the surface; its sort is unchecked against measurements", "r²SCAN": 199.46, "RPBE": 199.43, "PBEsol": 199.46}], "agreement": {"margin": 0.1, "all methods": {"on_each_member's_sign": {"agree": 6, "disagree": 0}, "on_each_pair's_order": {"agree": 11, "disagree": 0, "too_close_to_tell": 4}}, "RPBE against r²SCAN": {"on_each_member's_sign": {"agree": 6, "disagree": 0}, "on_each_pair's_order": {"agree": 11, "disagree": 0, "too_close_to_tell": 4}, "mean_difference": -0.00167, "mean_absolute_difference_as_percent_of_the_mean_size": 0.0, "mean_absolute_difference_in_changes_between_members_as_percent_of_their_mean_size": 12.6}, "PBEsol against r²SCAN": {"on_each_member's_sign": {"agree": 6, "disagree": 0}, "on_each_pair's_order": {"agree": 11, "disagree": 0, "too_close_to_tell": 4}, "mean_difference": 0.0367, "mean_absolute_difference_as_percent_of_the_mean_size": 0.0, "mean_absolute_difference_in_changes_between_members_as_percent_of_their_mean_size": 18.9}}}, {"quantity": "shift from the substrate's own line, of a surface atom that the species has changed, in eV", "methods_and_checks": ["Plane-wave PAW DFT in VASP 6.6.1, as the difference of total energies with and without a core hole, corrected on a surface for the hole's periodic images. Each functional takes the same structure, which r²SCAN+rVV10 in our DFT code relaxed, mostly from a learned potential's proposal. Each element's binding energies are tied to one measured line, so the functionals' agreement on their size shows little, and it's their changes between members that test them. The runs have a frozen core, and on our test molecules r²SCAN's 2p shifts of Al, Si, P and S were on average 6 to 7% larger than all-electron PySCF's, by up to 0.6 eV, and some metals' were off by as large a share or more. A small shift whose initial- and final-state parts nearly cancel can be off by a larger one. A member with unlike atoms of an element gives the sort that its note names. Unless the quantity names an element, that atom can be of another element from one member to the next, as the one that binds comes first. Outside metals each face has its own zero, its vacuum level, so a change of binding energy between faces includes that of their potentials, and spectra wouldn't show it as it stands. Members can differ in their site and coverage, and their own records have the known errors."], "members": [{"member": "SiCl4", "note": "2p3/2 of surface Ni bonded to 4 Si, and to Cl of the species; its sort is unchecked against measurements", "r²SCAN": -0.88, "RPBE": -0.85, "PBEsol": -0.83}, {"member": "TiCl4", "note": "2p3/2 of surface Ni bonded to 4 Si, and to Cl of the species; its sort is unchecked against measurements", "r²SCAN": -0.77, "RPBE": -0.73, "PBEsol": -0.7}, {"member": "GeCl4", "note": "2p3/2 of surface Ni bonded to 4 Si, and to Cl of the species; its own record has a doubt; its sort is unchecked against measurements", "r²SCAN": -0.86, "RPBE": -0.83, "PBEsol": -0.81}, {"member": "ZrCl4", "note": "2p3/2 of surface Ni bonded to 4 Si, and to Cl and Zr of the species; its sort is unchecked against measurements", "r²SCAN": -1.0, "RPBE": -0.95, "PBEsol": -0.92}, {"member": "SnCl4", "note": "2p3/2 of surface Ni bonded to 4 Si, and to Cl of the species; its own record has a doubt; its sort is unchecked against measurements", "r²SCAN": -0.82, "RPBE": -0.8, "PBEsol": -0.78}, {"member": "HfCl4", "note": "2p3/2 of surface Ni bonded to 4 Si, and to Cl and Hf of the species; its sort is unchecked against measurements", "r²SCAN": -0.73, "RPBE": -0.72, "PBEsol": -0.7}], "agreement": {"margin": 0.1, "all methods": {"on_each_member's_sign": {"agree": 6, "disagree": 0}, "on_each_pair's_order": {"agree": 7, "disagree": 0, "too_close_to_tell": 8}}, "RPBE against r²SCAN": {"on_each_member's_sign": {"agree": 6, "disagree": 0}, "on_each_pair's_order": {"agree": 7, "disagree": 0, "too_close_to_tell": 8}, "mean_difference": 0.03, "mean_absolute_difference_as_percent_of_the_mean_size": 3.6, "mean_absolute_difference_in_changes_between_members_as_percent_of_their_mean_size": 15.1}, "PBEsol against r²SCAN": {"on_each_member's_sign": {"agree": 6, "disagree": 0}, "on_each_pair's_order": {"agree": 7, "disagree": 0, "too_close_to_tell": 8}, "mean_difference": 0.0533, "mean_absolute_difference_as_percent_of_the_mean_size": 6.3, "mean_absolute_difference_in_changes_between_members_as_percent_of_their_mean_size": 19.8}}}]}